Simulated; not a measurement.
{"formula": "LaNiC2", "space_group": "Amm2", "property": "relaxed structure and ground state", "method": {"name": "PBEsol", "program": "dft", "in_general": "The crystal is relaxed with density functional theory in a plane-wave PAW code, using PBEsol, a GGA functional, with spin. DFT starts from a learned potential's guess (PET-MAD or PET-OMat) where that lies near the starting structure, and from the starting structure too where the guess goes far. A few collinear magnetic orders are tried wherever a moment survives, and the relaxation keeps the starting symmetry unless such an order lowers it. All this is at 0 K, for perfectly ordered crystals, without zero-point energy, spin–orbit coupling, a Hubbard U or long-range dispersion forces."}, "values": {"volume_Å3_per_atom": 13.48, "density_g_per_cm3": 6.82, "formation_energy_eV_per_atom": -0.29, "band_gap_eV": 0.0, "magnetic_order": "none"}, "structure": {"cell": {"a": 3.95, "b": 4.526, "c": 6.033}, "sites": [["La", "2a", 0, 0, 0], ["Ni", "2b", 0.5, 0, 0.3891], ["C", "4e", 0.5, 0.1508, 0.6996]], "relaxed_in": "PBEsol", "starting_structure": "a calculated one from the Materials Project", "before_relaxation": {"space_group": "Amm2", "cell": {"a": 3.997, "b": 4.539, "c": 6.119}, "sites": [["La", "2a", 0, 0, 0], ["Ni", "2b", 0.5, 0, 0.389], ["C", "4e", 0.5, 0.1496, 0.6991]]}}, "notes_on_the_results": {"notes": ["Relaxed LaNiC₂: space group Amm2, 4 atoms in the primitive cell, 13.48 Å³ per atom, 6.82 g/cm³", "Neighbours: La has 8 C (4 at 2.77 and 4 at 2.80 Å), 6 Ni (2 at 3.07 and 4 at 3.08 Å) and 4 La at 3.77 Å. Ni has 4 C (2 at 1.95 and 2 at 1.99 Å) and 6 La (2 at 3.07 and 4 at 3.08 Å). C has 1 C at 1.37 Å, 2 Ni at 1.95 and 1.99 Å and 4 La (2 at 2.77 and 2 at 2.80 Å). The shortest Ni–Ni distance is 3.77 Å.", "Formation energy: −0.290 eV per atom, from double hcp La (space group P6_3/mmc), ferromagnetic fcc Ni (space group Fm-3m) and graphite (space group P6_3/mmc).", "Magnetism: no moments. No lower state came from starting with parallel or opposed spins.", "Band gap (PBEsol): none, so it is a metal. The density of states at the Fermi level, averaged over about 0.1 eV, is 0.54 per eV per atom."]}, "run_times": {"this_calculation": ["PBEsol single point, 11 runs: from 4 s (4 atoms, 150 k-points, spin-polarised) to 9 s (8 atoms, 300 k-points, spin-polarised, light settings) on 4 vCPUs (AMD EPYC), summing to 72 s.", "PBEsol relaxation (4 atoms, 640 k-points, 6 steps): 10 s on 4 vCPUs (AMD EPYC).", "PBEsol relaxation (4 atoms, 4,032 k-points, 6 steps): 14 s on 16 vCPUs (AMD EPYC).", "PBEsol single point with band energies (4 atoms, 810 k-points, bands at 620 k-points): 10 s on 4 vCPUs (AMD EPYC).", "Together these used 9.9 vCPU-minutes."]}}